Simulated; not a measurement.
{"formula": "C24H22I6S6", "space_group": "P-1", "property": "orbital make-up of the electronic states", "method": {"name": "r²SCAN+rVV10, with Löwdin's projections of the states", "program": "our DFT code", "known_error": "In our tests on 61 crystals, our DFT code and VASP agreed within 0.05 eV on a centre and 1 point on a share nine times in ten, but another choice of orbitals often changes a share by 10 to 60% of itself, and typically moves a centre by 0.1 eV, or by 0.3 for an early metal's d and 0.7 for a metal's p."}, "notes": ["Our DFT code projects the states on free atoms' orbitals, made orthogonal by Löwdin's method, and our own script averages over energy, so counts and shares are approximate.", "A shell's centre is the mean energy of the middle 80% of its filled states, over all its element's atoms, and its marks are the means around their 10% and 90% points. Its count includes its share of the bonds, so a formally empty shell has one too.", "Energies are from the valence-band top, and states are counted down to −12 eV, or −17 for C 2p, S 3p and I 5p. A shell may have gaps between its marks, so its centre is a mean and needn't be a level. Weight in a distant band can pull a mark far out, and the centre too.", "The shares of the highest filled and the lowest empty state are means over any states that are degenerate with them. Those within 0.3 eV can differ, since a flatter band nearby can outweigh that state.", "The rest of the states lies in shells that aren't named, such as most elements' outer s, or in no orbital, as between the atoms.", "These states are calculated without spin–orbit coupling, which would split I 5p.", "The remaining notes are on the crystal's structure and ground state.", "With spin–orbit coupling a gap in r²SCAN+rVV10 is usually too narrow, so it needn't be nearer the real one than the gap without."], "caution": "The crystal's structure or ground state is in some doubt; see the notes after the results.", "structure": {"cell": {"a": 7.555, "b": 10.783, "c": 11.995, "alpha": 103.02, "beta": 103.76, "gamma": 106.18}, "sites": [["C", "2i", 0.02, 0.1151, 0.194], ["C", "2i", 0.0306, 0.8983, 0.7041], ["C", "2i", 0.0442, 0.0645, 0.4982], ["C", "2i", 0.0993, 0.0852, 0.3909], ["C", "2i", 0.0944, 0.1867, 0.5942], ["C", "2i", 0.1422, 0.3381, 1.0023], ["C", "2i", 0.1778, 0.378, 0.7894], ["C", "2i", 0.2005, 0.113, 0.1873], ["C", "2i", 0.2403, 0.4415, 0.7107], ["C", "2i", 0.283, 0.0876, 0.3855], ["C", "2i", 0.3326, 0.1011, 0.2836], ["C", "2i", 0.3365, 0.5905, 0.7398], ["H", "2i", -0.0121, 0.2761, 0.9619], ["H", "2i", 0.0831, 0.8745, 0.8803], ["H", "2i", 0.1728, 0.9, 0.6995], ["H", "2i", 0.1717, 0.3915, 0.0973], ["H", "2i", 0.2336, 0.2763, 0.994], ["H", "2i", 0.2394, 0.1203, 0.107], ["H", "2i", 0.2302, 0.6411, 0.7452], ["H", "2i", 0.3849, 0.0778, 0.4608], ["H", "2i", 0.4493, 0.6311, 0.8282], ["H", "2i", 0.4017, 0.6148, 0.672], ["H", "2i", 0.4735, 0.1007, 0.2782], ["S", "2i", 0.0689, 0.2039, 0.7343], ["S", "2i", 0.2013, 0.3362, 0.572], ["S", "2i", 0.2061, 0.4701, 0.9342], ["I", "2i", 0.2664, 0.5574, 0.3864], ["I", "2i", 0.374, 0.7215, 0.2299], ["I", "2i", 0.4687, 0.8663, 0.0618]], "relaxed_in": "r²SCAN+rVV10", "starting_structure": "a measured one from the Crystallography Open Database"}, "values": {"filled_shells": {"C 2p": {"electrons_per_atom": 3.1, "centre_eV": null, "lower_mark_eV": null, "upper_mark_eV": -1.9}, "H 1s": {"electrons_per_atom": 0.7, "centre_eV": -5.82, "lower_mark_eV": -9.8, "upper_mark_eV": -3.5}, "S 3p": {"electrons_per_atom": 3.8, "centre_eV": null, "lower_mark_eV": null, "upper_mark_eV": -1.2}, "I 5p": {"electrons_per_atom": 5.2, "centre_eV": -1.32, "lower_mark_eV": -3.7, "upper_mark_eV": -0.3}}, "shares_within_0.3_eV_of_the_valence_band_top_percent": {"I 5p": 71, "C 2p": 13, "S 3p": 13, "H 1s": 1, "the rest": 2}, "shares_within_0.3_eV_of_the_conduction_band_bottom_percent": {"S 3p": 47, "C 2p": 44, "I 5p": 5, "H 1s": 1, "the rest": 3}, "shares_of_the_highest_filled_state_percent": {"S 3p": 33, "I 5p": 33, "C 2p": 30, "H 1s": 3, "the rest": 1}, "shares_of_the_lowest_empty_state_percent": {"S 3p": 46, "C 2p": 44, "I 5p": 5, "H 1s": 2, "the rest": 3}}, "ground_state": {"method": "r²SCAN+rVV10", "program": "our DFT code", "energy_above_hull_meV_per_atom": 130, "magnetic_order": "none"}, "notes_on_the_results": {"notes": ["Part of C 2p lies far down, among the s bands, which pull its lower mark down to −12.2 eV, and can pull its centre too, which comes out at −5.91 eV, so neither is given as a value.", "Part of S 3p lies far down, among the s bands, which pull its lower mark down to −9.6 eV, and can pull its centre too, which comes out at −4.52 eV, so neither is given as a value.", "The remaining notes are on the crystal's structure and ground state.", "In our tests on crystals of molecules, so narrow a gap in r²SCAN+rVV10 was typically 25 to 40% narrower than HSE06's, which may itself be too narrow."]}, "run_times": {"this_property": ["Our DFT code, r²SCAN+rVV10 single point with density of states (58 atoms, 36 k-points, 240-point k-mesh for the density of states): 4.0 min on 16 vCPUs (Intel Xeon)."]}}